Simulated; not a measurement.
{"property": "migration barrier of a dopant or an impurity", "host": "NiSi2", "host_structure": "fluorite-type", "guest": "H", "defect": "interstitial H", "definition": "The highest point of the lowest path that was found on which the guest can travel without end in at least one direction, counted from the defect's lowest form (a form is a relaxed local minimum). As for diffusion in equilibrium, the path needn't pass through that form, though a guest that starts there has to get out of it first. The guest may take a host atom's site while that atom stays beside it (within 3.3 Å for the lowest form, unless the path has a lower one, and about 4.7 Å on the way). It leaves out the energy to form the defect, and any trapping at others.", "method": "Plane-wave PAW DFT in our DFT code, on the host's r²SCAN lattice, with the supercell fixed and all atoms free. Forms were relaxed from many starts and joined by climbing-image elastic bands, in r²SCAN at 420 eV, in 96 sites with 2×2×2 k-points. In all it took 9 relaxations and 16 bands in r²SCAN. r²SCAN's barrier is from single points on the deciding structures, at 520 eV with 4×4×4 k-points. It has no spin polarisation. There is no zero-point, thermal, spin–orbit or added dispersion term.", "known_errors": "r²SCAN missed 13 measured barriers of H, C, N and O in elemental metals by 0.18 eV on average (at worst 0.60 too high). No compound was checked. The search can miss a lower form or path. A second one, with other random starts and twice the effort, moved 3 of 97 barriers by over 0.1 eV. VASP, on the same structures, came within 0.02 eV of 18 r²SCAN barriers of closed-shell defects in hosts with a gap, on average, and 0.11 at worst.", "doubts": ["Some of these results are doubtful; see the notes after them."], "migration_barrier_eV": {"r2SCAN": 0.31}, "r2SCAN_barrier_is_for_travel": "in all three dimensions", "directions": {"about": "These are r²SCAN's as relaxed, and those by extent count from form A. Directions and planes are in the conventional cell, and stand for their equivalents, which together may span more dimensions than one path does. All but the lowest had a lighter search, and so are upper bounds.", "r2SCAN_barriers_by_extent_of_travel_eV": {"in all three dimensions": 0.03}}, "path": {"about": "Structures and energies here are r²SCAN's as relaxed, before the final single points, and energies count from form A. A letter stands for all of a form's copies by symmetry, and a hop may be taken either way. Up to five of the lowest forms are listed, with those on the path. Other atoms than those named may lie well off their sites.", "forms": {"A": {"r2SCAN_energy_eV": 0.0, "is": "H between the sites. Nearest to the guest are 8 Si at 2.25 to 2.30 Å and 6 Ni at 2.72 to 2.75 Å."}, "B": {"r2SCAN_energy_eV": -0.03, "is": "H between the sites. Nearest to the guest are 1 Ni at 1.56 Å and 2 Si at 1.64 Å."}}, "hops": [{"hop": 1, "between": ["B", "B"], "largest_moves": "H by 2.0 Å", "r2SCAN_energies_along_it_eV": [-0.03, 0.03, -0.03, -0.02, -0.01, -0.01, -0.02, -0.03], "is_the_highest": true}], "a_sequence_of_hops_that_repeats": [1], "at_the_highest_saddle": "Nearest to the guest are 2 Si at 1.62 Å and 2 Ni at 1.85 Å."}, "r2SCAN_as_relaxed_by_sites_in_the_supercell_eV": {"96": 0.06}, "structures": {"about": "The cells are the host's r²SCAN ones. The atoms are those within 4.5 Å of the guest, in Å from it, as r²SCAN relaxed them. The saddle needn't lie beside the lowest form.", "space_group": "Fm-3m (225)", "conventional_cell_ang": [[5.386, 0.0, 0.0], [0.0, 5.386, 0.0], [0.0, 0.0, 5.386]], "supercell_ang": [[0.0, 0.0, 10.772], [10.772, 0.0, 0.0], [0.0, 10.772, 0.0]], "lowest_form": ["H 0.00 0.00 0.00", "Si -1.29 1.31 -1.30", "Si -1.29 -1.31 -1.30", "Si -1.30 1.31 1.33", "Si -1.30 -1.32 1.33", "Si 1.33 1.32 -1.31", "Si 1.33 -1.32 -1.31", "Si 1.34 1.32 1.33", "Si 1.33 -1.32 1.33", "Ni -2.72 0.00 0.01", "Ni 0.02 0.00 -2.73", "Ni 0.02 2.73 0.01", "Ni 0.02 -2.74 0.01", "Ni 0.02 0.00 2.74", "Ni 2.75 0.00 0.01", "Si -4.03 1.35 -1.34", "Si -4.03 -1.35 -1.34", "Si -1.33 1.35 -4.03", "Si -1.33 -1.35 -4.03", "Si -1.33 4.04 -1.34", "Si -4.03 1.35 1.36", "Si -4.03 -1.35 1.36", "Si -1.33 -4.05 -1.34", "Si 1.37 1.35 -4.03", "Si -1.33 4.04 1.36", "Si 1.37 -1.35 -4.03", "Si 1.37 4.04 -1.34", "Si -1.33 -4.05 1.36", "Si 1.37 -4.05 -1.34", "Si -1.33 1.35 4.05", "Si -1.33 -1.35 4.05", "Si 1.37 4.04 1.36", "Si 1.37 -4.05 1.36", "Si 4.06 1.35 -1.34", "Si 4.06 -1.35 -1.34", "Si 1.37 1.35 4.05", "Si 1.37 -1.35 4.05", "Si 4.06 1.35 1.36", "Si 4.06 -1.35 1.36"], "highest_saddle": ["H 0.00 0.00 0.00", "Si 0.00 0.00 -1.62", "Si 0.00 0.00 1.62", "Ni -1.31 -1.31 0.00", "Ni 1.31 1.31 0.00", "Si 0.02 -2.69 -1.35", "Si -2.69 0.02 -1.35", "Si 0.02 -2.69 1.35", "Si -2.69 0.02 1.35", "Si 2.69 -0.02 -1.35", "Si 2.69 -0.02 1.35", "Si -0.02 2.69 -1.35", "Si -0.02 2.69 1.35", "Ni 1.37 -1.37 -2.75", "Ni -1.37 1.38 -2.75", "Ni 1.37 -1.37 2.75", "Ni -1.37 1.38 2.75", "Si -2.68 -2.68 -1.33", "Si -2.68 -2.68 1.33", "Si 2.68 2.68 -1.33", "Si 2.68 2.68 1.33", "Si 2.70 -2.70 -1.36", "Si 2.70 -2.70 1.36", "Si -2.70 2.70 -1.36", "Si -2.70 2.70 1.36", "Si 0.00 0.00 -4.10", "Si 0.00 0.00 4.10", "Ni 1.36 -4.04 0.00", "Ni -4.04 1.36 0.00", "Ni 4.04 -1.36 0.00", "Ni -1.36 4.04 0.00"]}, "notes_on_the_results": {"doubts": ["The final single points moved r²SCAN's barrier by +0.24 eV, so it depends on the k-points, or on which electronic state a run finds."]}, "warnings_in_any_run_including_those_set_aside": {"cutoff_below_recommended": "The cutoff of 420 eV is below the recommended 500 eV."}, "run_times": ["a stretch of the search, which is many r²SCAN relaxations and elastic bands, in our DFT code (97 atoms): 4,972 s on 16 vCPUs (AMD EPYC).", "r²SCAN single point, at the higher cutoff and on the finer mesh, in our DFT code, 3 runs (97 atoms): 210 to 230 s each on 16 vCPUs (AMD EPYC)."]}